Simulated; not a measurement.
{"formula": "Ge4Se3S", "space_group": "P-1", "property": "a dopant's or impurity's charge states, levels and formation energy", "of": {"defect": "interstitial F"}, "series": ["Guests between the atoms in Ge4Se3S (P-1)", "F between the atoms in different crystals"], "results": {"r²SCAN+rVV10": {"method": {"name": "r²SCAN+rVV10 supercell at one k-point, searched from several starting structures in PBEsol, corrected for its size, and set against HSE06's band edges, with the energies of the states that are stable or nearly so from a larger supercell of 144 atoms at four k-points", "program": "VASP 6.6.1 for the supercells and the alignment of the band edges, and our DFT code for the host's permittivities, gap in HSE06 and competing phases, with our own scripts for the search, the relaxations and the size correction", "known_error": "As it's run here, against 10 measured levels of interstitials (all in Si or Ge), this method was 0.08 eV off on average, or 7% of the gap (18% at worst), where guessing mid-gap is 27% off. Any that it didn't find in the gap (2) count as at its edge. That passed our mark. The tests of the method as it's run here weren't blind: the calculation, and our rules for which values count, were refined after results on those cases had been seen, though nothing was fitted to them. Formation energies were checked only for 8 interstitial 3d metals in Si, and were 0.43 eV (16%) from measured ones on average, and mostly too low.", "formation_energies": "They are VASP's, all lowered by 0.01 eV, which is our DFT code's difference from it on single points at a charge of +1, each with its own elements. That is because VASP's PAW files here are lighter."}, "values": {"host_band_gap_in_HSE06_eV": 1.46, "stable_charges": [1, -1], "transition_levels": [{"charges": "+1/-1", "above_valence_band_eV": 0.83, "below_conduction_band_eV": 0.63}], "formation_energy_with_fermi_level_at_valence_band_top_eV": {"+1": 0.18, "0": 1.15, "-1": 1.83}, "formation_energy_with_fermi_level_in_mid_gap_eV": 0.91, "growth_for_these_energies": {"favours_the_defect": "most", "chemical_potentials_from_elements_at_0_K_eV": {"F": -3.34}, "in_equilibrium_with": ["the phases into which the crystal would decompose, in its place", "elemental Ge", "solid Ge₃F₈ from the Materials Project"]}, "capture_of_a_carrier": {"check_of_the_relaxation_energy": {"method": "r²SCAN+rVV10 in VASP, on its own structures, corrected for each cell's size", "in_the_first_supercell_at_one_k_point_eV": 0.51, "in_144_atoms_with_four_k_points_eV": 0.44, "note": "If the defect's level is nearly degenerate, those four can hide a real Jahn–Teller distortion, and that cell's value may itself be too low."}, "charge_before": 0, "captures": "electron", "zero_phonon_line_eV": 0.77, "relaxation_energy_eV": 0.51, "mean_phonon_energy_meV": null, "huang_rhys_factor": null, "classical_barrier_to_nonradiative_capture_eV": null, "emission_peak_if_radiative_eV": null, "emission_width_at_300_K_eV": null}}, "bader_charges": {"method": "Bader's partition of r²SCAN+rVV10's density in our DFT code, on VASP's structures and spins, in units of e. They are usually much smaller than formal charges.", "by_the_cell's_charge": {"+1": {"guest": -0.75, "nearest_neighbours": [{"element": "Ge", "count": 1, "mean_charge": 1.47, "in_the_perfect_crystal": 0.74}]}, "−1": {"guest": -0.8, "nearest_neighbours": [{"element": "Ge", "count": 3, "mean_charge": 0.87, "in_the_perfect_crystal": 0.74}, {"element": "S", "count": 1, "mean_charge": -0.82, "in_the_perfect_crystal": -0.86}]}}}, "second_code": {"method": "Our DFT code repeated the stable states in r²SCAN+rVV10 as single points on VASP's structures and spins, with its own PAW files and its own energies of the elements. It then searched each for a lower electronic state, with the spin free and the atoms held. The structures, the band edges, any change in a larger supercell and any hydrogen-like estimate are taken from the first calculation, so those aren't checked.", "levels_above_valence_band": {"(+1/−1)": {"VASP_eV": 0.83, "dft_eV": 0.87, "difference_as_percent_of_the_gap": 2.9}}, "formation_energy_from_the_elements_in_mid_gap": {"VASP_eV": -2.43, "dft_eV": -2.44, "difference_as_percent": -0.3}, "search_by_charge": {"+1": "It found no state more than 0.05 eV lower.", "−1": "It found no state more than 0.05 eV lower."}}}, "HSE06": {"method": {"name": "HSE06 supercell at one k-point, with the atoms relaxed from where r²SCAN+rVV10 left them after a search in PBEsol, and corrected for its size, with r²SCAN+rVV10's changes of energy in a larger supercell of 144 atoms at four k-points", "program": "Our DFT code, after the semilocal runs in VASP 6.6.1, with our own scripts for the search, the relaxations and the size correction", "known_error": "As it's run here, against 9 measured levels of interstitials (all in Si or Ge), this method was 0.13 eV off on average, or 12% of the gap (28% at worst), where guessing mid-gap is 26% off. Any that it didn't find in the gap (2) count as at its edge. That missed our pass mark, since it lacked over a fifth of the levels. It gave no value for 1 more. The tests of the method as it's run here weren't blind: the calculation, and our rules for which values count, were refined after results on those cases had been seen, though nothing was fitted to them."}, "values": {"host_band_gap_eV": 1.46, "stable_charges": [1, -1], "transition_levels": [{"charges": "+1/-1", "above_valence_band_eV": 0.94, "below_conduction_band_eV": 0.52}]}}, "DD-RSH-CAM": {"method": {"name": "DD-RSH-CAM supercell at one k-point, with the atoms relaxed from where r²SCAN+rVV10 left them after a search in PBEsol, and corrected for its size, with r²SCAN+rVV10's changes of energy in a larger supercell of 144 atoms at four k-points", "program": "Our DFT code, after the semilocal runs in VASP 6.6.1, with our own scripts for the search, the relaxations and the size correction", "known_error": "As it's run here, against 9 measured levels of interstitials (all in Si or Ge), this method was 0.23 eV off on average, or 20% of the gap (54% at worst), and mostly too high, where guessing mid-gap is 26% off. Any that it didn't find in the gap (2) count as at its edge. That missed our pass mark, since it lacked over a fifth of the levels. It gave no value for 1 more. The tests of the method as it's run here weren't blind: the calculation, and our rules for which values count, were refined after results on those cases had been seen, though nothing was fitted to them."}, "values": {"host_band_gap_eV": 1.41, "stable_charges": [1, -1], "transition_levels": [{"charges": "+1/-1", "above_valence_band_eV": 0.99, "below_conduction_band_eV": 0.42}]}}}, "agreement": "The functionals r²SCAN+rVV10, HSE06 and DD-RSH-CAM agree that this defect can turn positive (a donor level) or negative (an acceptor level), and that it is stable at a charge of +1 and −1. A level counts here however deep it is, and needn't dope the crystal. The one level that can be compared is (+1/−1): r²SCAN+rVV10, HSE06 and DD-RSH-CAM put it 57%, 64% and 70% of the way up their gaps, and differ by 13% of the gap. These results aren't independent: the hybrids start from r²SCAN+rVV10's structures and spins, or from each other's, and try no other charge, and r²SCAN+rVV10 takes HSE06's band edges.", "formation_energy_from_the_elements_in_mid_gap": {"about": "The guest comes from its element at 0 K, and any atom that it replaces returns to its own, so no compound limits their chemical potentials. The Fermi level is in the middle of HSE06's gap, and each method has its own lowest charge there. The elements have r²SCAN's structures and magnetic orders in each method, but for weak moments and moves worth under 0.05 eV, and any change that r²SCAN found in a larger supercell is added in each. Unless it's noted otherwise, the r²SCAN and rev-vdW-DF2 values are VASP's, shifted by our DFT code's difference from it on single points in r²SCAN. The HSE06 value comes from the same code and supercells as its levels, with no dispersion forces. The rev-vdW-DF2 value comes from single points in VASP on r²SCAN's structures and spins, at each charge within 0.5 eV of the lowest in r²SCAN. HSE06's and rev-vdW-DF2's formation energies haven't been checked against measurements. The charge in mid-gap is +1 in r²SCAN+rVV10, +1 in HSE06, −1 in rev-vdW-DF2.", "r²SCAN+rVV10": {"program": "VASP, shifted towards our DFT code", "charge": 1, "energy_eV": -2.44}, "HSE06": {"program": "our DFT code", "charge": 1, "energy_eV": -2.28, "by_charge_with_fermi_level_at_valence_band_top_eV": {"+1": -3.01, "−1": -1.12}}, "rev-vdW-DF2": {"program": "VASP, shifted towards our DFT code", "charge": -1, "energy_eV": -2.23}, "agreement": {"on_the_sign": "they agree", "spread_eV": 0.21, "spread_as_percent_of_the_mean_size": 9}}, "explaining_quantities": {"about": "These are for the first supercell, and the charges that came out stable, except those whose energy is only an estimate. Each functional relaxes from the last one's structure, and stops once it's predicted to gain under 8 meV more (16 in r²SCAN, after its first step), so distances may be a few hundredths of an Å off its own minimum, or still the last one's. One k-point can split bonds that should be equal, by as much as 6% for a soft centre in a narrow gap, and so a splitting of that size doesn't show a real distortion. A guest's move off its site may be false too. Orbitals are Kohn–Sham ones at the supercell's one k-point, which misses the band edges, and count from that functional's own valence-band top with no correction for the cell's charge, so they aren't transition levels. The nearest atoms needn't all be bonded.", "host_band_edges_on_r²SCAN+rVV10's_structure_with_the_mean_potentials_aligned": {"r²SCAN+rVV10": {"valence_band_top_eV": 0.0, "conduction_band_bottom_eV": 1.1}, "HSE06": {"valence_band_top_eV": -0.16, "conduction_band_bottom_eV": 1.3}}, "host_static_permittivity_in_r²SCAN_principal_values": [17.0, 17.6, 21.9], "r²SCAN+rVV10": {"moments_and_shares": "within VASP's atomic spheres", "by_charge": {"+1": {"nearest_atoms_Å": {"Ge": [1.79, 2.88, 2.88], "Se": [3.04]}, "largest_move_of_a_host_atom_Å": 0.84, "the_cell's_moment_μB": 0, "highest_filled_orbital": {"eV": -0.19, "percent_on_the_guest": 0}, "lowest_empty_orbital": {"eV": 1.21, "percent_on_the_guest": 1}}, "-1": {"nearest_atoms_Å": {"Ge": [2.19, 2.19, 2.26], "S": [2.65]}, "largest_move_of_a_host_atom_Å": 0.43, "the_cell's_moment_μB": 0, "highest_filled_orbital": {"eV": -0.06, "percent_on_the_guest": 1}, "lowest_empty_orbital": {"eV": 1.28, "percent_on_the_guest": 0}}}}, "HSE06": {"moments_and_shares": "Hirshfeld's and Voronoi's, in our DFT code", "by_charge": {"+1": {"nearest_atoms_Å": {"Ge": [1.75, 2.91, 2.92], "Se": [3.07]}, "largest_move_of_a_host_atom_Å": 0.82, "the_cell's_moment_μB": 0, "highest_filled_orbital": {"eV": -0.19, "percent_on_the_guest": 0}, "lowest_empty_orbital": {"eV": 1.58, "percent_on_the_guest": 0}}, "-1": {"nearest_atoms_Å": {"Ge": [2.19, 2.19, 2.28], "S": [2.65]}, "largest_move_of_a_host_atom_Å": 0.44, "the_cell's_moment_μB": 0, "highest_filled_orbital": {"eV": -0.07, "percent_on_the_guest": 1}, "lowest_empty_orbital": {"eV": 1.65, "percent_on_the_guest": 1}}}}, "DD-RSH-CAM": {"moments_and_shares": "Hirshfeld's and Voronoi's, in our DFT code", "by_charge": {"+1": {"nearest_atoms_Å": {"Ge": [1.72, 2.92, 2.92], "Se": [3.06]}, "largest_move_of_a_host_atom_Å": 0.82, "the_cell's_moment_μB": 0, "highest_filled_orbital": {"eV": -0.17, "percent_on_the_guest": 0}, "lowest_empty_orbital": {"eV": 1.54, "percent_on_the_guest": 0}}, "-1": {"nearest_atoms_Å": {"Ge": [2.17, 2.18, 2.27], "S": [2.65]}, "largest_move_of_a_host_atom_Å": 0.44, "the_cell's_moment_μB": 0, "highest_filled_orbital": {"eV": -0.06, "percent_on_the_guest": 1}, "lowest_empty_orbital": {"eV": 1.6, "percent_on_the_guest": 1}}}}}, "structure": {"host": {"relaxed_in": "r²SCAN+rVV10", "relaxed_by": "our DFT code", "cell": {"a": 5.879, "b": 5.879, "c": 11.485, "alpha": 101.76, "beta": 102.22, "gamma": 100.71}, "sites": [["Ge", "2i", 0.1277, 0.246, 0.1248], ["Ge", "2i", 0.2418, 0.616, 0.6208], ["Ge", "2i", 0.2437, 0.8702, 0.3798], ["Ge", "2i", 0.3627, 0.2547, 0.8678], ["Se", "2i", 0.2075, 0.697, 0.1512], ["Se", "2i", 0.2975, 0.8064, 0.8498], ["Se", "2i", 0.3033, 0.2989, 0.3545], ["S", "2i", 0.1889, 0.2112, 0.6502]], "starting_structure": "an ordered model of a disordered alloy, made by putting other elements into a structure from the Materials Project or the Crystallography Open Database and relaxing it with the learned potential PET-OMat"}, "defect_in_r²SCAN+rVV10": {"supercell_vectors_Å": [[-11.759, 0.017, -0.021], [3.539, -2.952, -10.849], [-3.71, -11.548, 0.007]], "the_16_nearest_atoms_from_the_guest_by_charge_Å": {"+1": [["Ge", 0.86, -0.79, -1.35], ["Ge", 0.89, 1.62, 2.2], ["Ge", -1.58, -1.25, 2.07], ["Se", -0.54, 2.85, -0.92], ["Se", -2.94, -0.1, -0.91], ["Se", -1.64, 1.29, 2.35], ["S", -0.07, -0.04, -3.23], ["Se", 3.09, -0.15, -1.06], ["Se", 0.61, -3.08, -1.02], ["Se", 1.79, -1.6, 2.38], ["Ge", 2.84, 2.4, -0.63], ["Ge", -1.94, -3.32, -0.63], ["Ge", -3.04, 2.45, -0.63], ["Ge", -0.11, 2.46, -3.4], ["Ge", -2.54, -0.49, -3.4], ["Se", 2.4, 2.76, -3.12]], "-1": [["Ge", -1.99, -0.8, -0.45], ["Ge", 0.4, 2.1, -0.5], ["Ge", 0.0, -0.09, 2.26], ["S", 1.82, -1.63, -1.01], ["Se", -2.14, 1.74, -0.91], ["S", 2.45, 0.23, 2.36], ["Se", 0.94, 1.48, -2.98], ["Se", -1.4, -1.28, -2.94], ["Se", 0.17, -2.68, 2.3], ["Ge", 1.12, -1.04, -3.25], ["Se", -0.91, 3.05, 2.34], ["Ge", 2.43, 2.63, 2.01], ["S", -3.36, 0.24, 2.38], ["Se", 3.89, 1.47, -0.84], ["Ge", 4.13, -1.12, -0.65], ["Se", -0.89, -4.18, -0.86]]}}}, "notes": {"on all the methods": ["Charges from +1 to −1 were calculated, in a supercell of 64 atoms whose images lie 11.8 Å apart. There, at one mean-value k-point, away from Γ, VASP relaxed 80 defect structures with PBEsol, and then, with r²SCAN+rVV10, the best at each charge that the defect held. A relaxation stops, often at its first step in the second functional, once it is predicted to gain under 4 meV more in the first or 8 meV in the second (16 after its first step), and that gain is counted. One that runs out of steps may have up to 50 meV left. The size correction (after Kumagai and Oba) uses a static permittivity of 17 to 22 by axis. Of the structures in PBEsol, 36 began from random places, at charges of +1, 0 and −1, and three of these came to no usable end. Where PBEsol left other forms near the best there, the lowest few were relaxed in r²SCAN+rVV10 too. Last, three in PBEsol began from the best structure of a nearby charge. That stage found no clearly lower state that is counted.", "Only its likeliest places and some random ones were calculated, so a lower one may have been missed.", "A guest that takes a host atom's site, and leaves that atom between the others, can count as this defect too, but the search often misses such forms. The values aren't compared with those of the two as separate defects, which may cost less.", "Only the nearest neighbours are listed, so longer bonds may be left out.", "Every value leaves out spin–orbit coupling, which in r²SCAN+rVV10 hardly changes the host's gap.", "The host was relaxed with its symmetry kept. On a coarser k-mesh that both codes took, VASP's gap with the supercell's PAW files differs from our DFT code's in HSE06 by −0.006 eV (−0.4%), and in DD-RSH-CAM by +0.026 eV (+1.8%).", "DD-RSH-CAM's share of exact exchange comes from the electronic permittivity in r²SCAN, and wasn't made self-consistent. Fitted to the screening in the random-phase approximation on r²SCAN's bands, its inverse range is 1.24 Å⁻¹.", "The search can still miss a lower structure. In 91 settled defects of a random sample, twelve further random starting structures at each charge that they held lowered the least energy at some Fermi level by over 0.1 eV in 11, in r²SCAN's first supercell. The median of those falls was 0.4 eV (17% of the gap), and the largest 1.9 eV. Counting unstable charges too, 27 of 424 states fell by over 0.1 eV. This record's values include no such further random structures.", "To scale any error here, 0.1 eV is 6.9% of this crystal's gap in HSE06. The tests and other runs of ours that the methods' notes cite mostly used earlier builds of the programs."], "on r²SCAN+rVV10": ["Aligned by the mean electrostatic potential, HSE06's valence-band top lies 0.16 eV below r²SCAN+rVV10's, and its conduction-band bottom 0.19 eV above r²SCAN+rVV10's, whose gap is 1.10 eV with the supercell's settings. Unless it is said below, a deep level stays put while those edges move, so its depth changes by that edge's shift.", "With r²SCAN+rVV10, VASP also relaxed the states that are stable or nearly so in a larger supercell, of 144 atoms whose images lie 15.6 Å apart, and corrected them likewise. That changed their energies by 0.00 eV at +1, −0.04 eV at 0 and −0.06 eV at −1. In that cell they and the perfect crystal were last relaxed with four k-points in place of one, which by itself changed their energies by up to 0.02 eV. The results include those changes, while the structures and the relaxation that follows a capture are the first cell's. Any other charge takes the change of the nearest one that was repeated. Counting from the valence-band top, the first cell alone gave (+1/−1) at 0.86 eV.", "The level (+1/−1) takes more than one electron at once (negative U), and there the charge 0 lies 0.15 eV higher.", "At a charge of −1, it has 3 Ge at 2.19 to 2.26 Å and 1 S at 2.65 Å. At a charge of +1, it has 1 Ge at 1.79 Å, and one Ge atom has moved 0.8 Å away from it.", "These energies put the crystal 31 meV per atom above its competing phases of other formulas, so it is taken as level with them, which narrows the chemical potentials' range or fixes them. From its element at 0 K, whatever else that would form, it costs 3.34 eV less.", "At a charge of 0 the defect can capture an electron from the conduction-band bottom, which frees 0.77 eV. The atoms then rearrange, by 22.2 amu^½ Å in mass-weighted distance, and give 0.51 eV to phonons, so the emission peaks at 0.27 eV. Of that relaxation, 0.03 eV is the correction for the cell's size, mostly for the ions' polarisation beyond it. The motion and its forces are only those within the cell. An atom moves by 1.5 Å or more, even to the nearest copy of the final structure. Any error in HSE06's gap passes into these energies. This capture is at the level (0/−1), 0.68 eV above the valence-band top and 0.77 eV below the conduction-band bottom. That isn't among the levels above, since the state at a charge of 0 misses being stable by 0.15 eV where it comes nearest. In that state, with one unpaired electron and 72% of the atoms' spin on one Ge, two Se and one S, it has 1 Ge at 1.78 Å, and one Ge atom has moved 1.0 Å away from it. With the atoms held, the captured electron's level lies near its band as the supercell's own run has that, which needn't be at the edge from which these energies count. So it may be mixed with that band's states, which would weaken the forces, and the phonons' energy, the Huang–Rhys factor and any emission's width aren't settled. One pair of parabolas doesn't describe so long a move, so the phonons' energy, the Huang–Rhys factor and the barrier can't be trusted. By these energies so much of what the capture frees goes to phonons that it would hardly give light, so its peak is only for information. In our tests of an earlier version of this method in GaN, emission peaks were 0.15 to 0.9 eV too low, or 4 to 26% of its gap.", "F₂ is taken as no richer than at 1000 K and 1 bar, and all else is at 0 K.", "The chemical potentials rest on energies at 0 K in r²SCAN+rVV10, by our DFT code, of the elements, the host and any competing phases, each relaxed within its symmetry and searched for lower magnetic states in small cells. Those phases were picked from lists of known and predicted crystals by earlier calculations and learned potentials' estimates, so one may have been missed. Unmeasured cells that seem to be only the host with a little of the guest weren't counted."], "on HSE06": ["Our DFT code then relaxed the perfect cell and three of the defect's structures in HSE06, on the same lattice but without dispersion forces. The perfect cell's atoms moved by up to 0.02 Å, which gained 0.02 eV, and the defect's structures were given the same moves beforehand. The valence-band top and the gap of 1.47 eV are HSE06's by our DFT code for the crystal's own cell, whose atoms were relaxed likewise, but on a k-mesh and with its symmetry kept. That widened the gap by 0.01 eV.", "At each structure's end our DFT code searched for a lower electronic state, with the net spin free. The atoms were held in that search, so it can miss a state that is lower only once they have moved. For the states that count it found none more than 0.03 eV lower.", "With r²SCAN+rVV10, VASP also relaxed the states that are stable or nearly so in a larger supercell, of 144 atoms whose images lie 15.6 Å apart, and corrected them likewise. That changed their energies by 0.00 eV at +1, −0.04 eV at 0 and −0.06 eV at −1. In that cell they and the perfect crystal were last relaxed with four k-points in place of one, which by itself changed their energies by up to 0.02 eV. HSE06 wasn't run in that cell, and its energies at those charges are given the same changes. Any other charge takes the change of the nearest one that was repeated.", "As the Fermi level rises through the gap, the defect's charge goes from +1 to −1. (+1/−1) lies 0.94 eV above the valence-band top and 0.52 eV below the conduction-band bottom. It takes more than one electron at once (negative U), and there the charge 0 lies 0.16 eV higher.", "Counting from the valence-band top, the study from r²SCAN+rVV10's energies, in HSE06's gap of 1.46 eV on r²SCAN's structure, has (+1/−1) at 0.83 eV.", "At a charge of −1, it has 3 Ge at 2.19 to 2.28 Å and 1 S at 2.65 Å. At a charge of +1, it has 1 Ge at 1.75 Å, and one Ge atom has moved 0.8 Å away from it.", "The defect's own relaxation in HSE06 gained 0.05 eV at +1, 0.03 eV at 0 and 0.01 eV at −1.", "The following capture's numbers are only for information, and aren't settled, since one of its two states isn't counted as stable. At a charge of −1 the defect can capture a hole from the valence-band top, which frees 0.78 eV. Its luminescence isn't settled, since with the atoms held the charge of 0 didn't stay on the defect, so these numbers are only for information. The atoms then rearrange, by 22.2 amu^½ Å in mass-weighted distance, and give 0.76 eV to phonons, so the emission peaks at 0.02 eV. Of that relaxation, 0.03 eV is the correction for the cell's size, mostly for the ions' polarisation beyond it. The motion and its forces are only those within the cell. An atom moves by 1.5 Å or more, even to the nearest copy of the final structure. By the forces that set off that motion, the phonons' mean energy is 4 meV, and so the Huang–Rhys factor is 210. That makes the band 0.12 eV wide at half its height in the cold, and 0.47 eV at 300 K. The two states' parabolas cross 0.00 eV up, which is the classical barrier to capture without light. Any error in HSE06's gap passes into these energies. This capture is at the level (0/−1), 0.78 eV above the valence-band top and 0.68 eV below the conduction-band bottom. That isn't among the levels above, since the state at a charge of 0 misses being stable by 0.16 eV where it comes nearest. In that state, with one unpaired electron and 64% of the atoms' spin on one Ge, two Se and one S, it has 1 Ge at 1.77 Å, and one Ge atom has moved 1.1 Å away from it."], "on DD-RSH-CAM": ["Our DFT code then relaxed the perfect cell and three of the defect's structures in DD-RSH-CAM, on the same lattice but without dispersion forces. The perfect cell's atoms moved by up to 0.02 Å, which gained 0.01 eV, and the defect's structures were given the same moves beforehand. The valence-band top and the gap of 1.41 eV are DD-RSH-CAM's by our DFT code for the crystal's own cell, whose atoms were relaxed likewise, but on a k-mesh and with its symmetry kept. That hardly changed the gap. DD-RSH-CAM's share of exact exchange falls from 100% at short range to 8% at long range, which is the inverse of the crystal's electronic permittivity, and is half way between at 0.4 Å.", "At each structure's end our DFT code searched for a lower electronic state, with the net spin free. The atoms were held in that search, so it can miss a state that is lower only once they have moved. For the states that count it found none more than 0.03 eV lower.", "With r²SCAN+rVV10, VASP also relaxed the states that are stable or nearly so in a larger supercell, of 144 atoms whose images lie 15.6 Å apart, and corrected them likewise. That changed their energies by 0.00 eV at +1, −0.04 eV at 0 and −0.06 eV at −1. In that cell they and the perfect crystal were last relaxed with four k-points in place of one, which by itself changed their energies by up to 0.02 eV. DD-RSH-CAM wasn't run in that cell, and its energies at those charges are given the same changes. Any other charge takes the change of the nearest one that was repeated.", "As the Fermi level rises through the gap, the defect's charge goes from +1 to −1. (+1/−1) lies 0.99 eV above the valence-band top and 0.42 eV below the conduction-band bottom. It takes more than one electron at once (negative U), and there the charge 0 lies 0.12 eV higher.", "Counting from the valence-band top, the study from r²SCAN+rVV10's energies, in HSE06's gap of 1.5 eV, has (+1/−1) at 0.83 eV. That puts (+1/−1) 0.63 eV below HSE06's conduction-band bottom.", "At a charge of −1, it has 3 Ge at 2.17 to 2.27 Å and 1 S at 2.65 Å. At a charge of +1, it has 1 Ge at 1.72 Å, and one Ge atom has moved 0.8 Å away from it.", "The defect's own relaxation in DD-RSH-CAM gained 0.07 eV at +1, 0.03 eV at 0 and 0.03 eV at −1.", "The following capture's numbers are only for information, and aren't settled, since one of its two states isn't counted as stable. At a charge of −1 the defect can capture a hole from the valence-band top, which frees 0.86 eV. Its luminescence isn't settled, since with the atoms held the charge of 0 didn't stay on the defect, so these numbers are only for information. The atoms then rearrange, by 22.1 amu^½ Å in mass-weighted distance, and give 0.78 eV to phonons, so the emission peaks at 0.08 eV. Of that relaxation, 0.03 eV is the correction for the cell's size, mostly for the ions' polarisation beyond it. The motion and its forces are only those within the cell. An atom moves by 1.5 Å or more, even to the nearest copy of the final structure. By the forces that set off that motion, the phonons' mean energy is 3 meV, and so the Huang–Rhys factor is 228. That makes the band 0.12 eV wide at half its height in the cold, and 0.47 eV at 300 K. The two states' parabolas cross 0.00 eV up, which is the classical barrier to capture without light. Any error in DD-RSH-CAM's gap passes into these energies. This capture is at the level (0/−1), 0.86 eV above the valence-band top and 0.55 eV below the conduction-band bottom. That isn't among the levels above, since the state at a charge of 0 misses being stable by 0.12 eV where it comes nearest. In that state, with one unpaired electron and 62% of the atoms' spin on one Ge, two Se and one S, it has 1 Ge at 1.75 Å, and one Ge atom has moved 1.1 Å away from it."]}, "run_times": ["HSE06 single point, with a search for lower states, in our DFT code, 2 runs (64 to 65 atoms): 771 to 1,299 s each on 8 vCPUs (AMD EPYC, Intel Xeon).", "HSE06 relaxation, with a search for lower states, in our DFT code, 4 runs (64 to 65 atoms): 857 to 1,900 s each on 8 vCPUs (AMD EPYC, Intel Xeon).", "HSE06 band edges of the host in our DFT code, 2 runs (16 atoms): 54 to 114 s each on 16 vCPUs (AMD EPYC, Intel Xeon).", "HSE06 relaxation of the host's own cell in our DFT code (16 atoms): 236 s on 8 vCPUs (Intel Xeon).", "DD-RSH-CAM single point, with a search for lower states, in our DFT code, 2 runs (64 to 65 atoms): 1,185 to 1,340 s each on 8 vCPUs (Intel Xeon).", "DD-RSH-CAM relaxation, with a search for lower states, in our DFT code, 5 runs (64 to 65 atoms): 1,389 to 8,484 s each on 8 vCPUs (Intel Xeon).", "DD-RSH-CAM band edges of the host in our DFT code, 2 runs (16 atoms): 130 to 144 s each on 16 vCPUs (Intel Xeon).", "DD-RSH-CAM relaxation of the host's own cell in our DFT code (16 atoms): 495 s on 8 vCPUs (Intel Xeon).", "HSE06 single point of a reference in our DFT code (2 atoms): 5 s on 8 vCPUs (AMD EPYC).", "r²SCAN+rVV10 single point, with a search for lower states, in our DFT code, 3 runs (64 to 65 atoms): 98 to 184 s each on 8 vCPUs (AMD EPYC, Intel Xeon).", "r²SCAN+rVV10 single point of a reference in our DFT code (2 atoms): 4 s on 8 vCPUs (AMD EPYC)."]}